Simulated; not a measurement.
{"subject": "BAs with Cd on 6.25% of the B sites (2.3×10²¹ cm⁻³)", "series": ["Dopants on 6.25% of the B sites of BAs (2.3×10²¹ cm⁻³)", "Cd on B in BAs"], "host": {"name": "BAs", "space_group": "F-43m", "conventional_vectors_ang": {"a": [4.784, 0.0, 0.0], "b": [0.0, 4.784, 0.0], "c": [0.0, 0.0, 4.784]}, "about": "Its lattice was relaxed beforehand in our DFT code, with r²SCAN.", "conduction_edge_at": "0.80 of the way from Γ to X", "valence_edge_at": "Γ"}, "cell": {"about": "One neutral dopant in a periodic cell with the undoped lattice, so the dopants form an ordered array, all of them substitutional, with no pairs, clusters or compensating defects. It doesn't show whether so much can be dissolved, or how much of it would be active in a real sample. In particular, one neutral dopant can't form a negative DX centre by taking another's electron.", "formula": "B15As16Cd", "nearest_dopants_apart_ang": 8.3, "vectors_ang": [[-4.784, 4.784, 4.784], [4.784, -4.784, 4.784], [4.784, 4.784, -4.784]]}, "structure": {"method": "r²SCAN in VASP 6.6.1 (our patched build), on a k-mesh of 4×4×4, shifted off Γ, with our own optimiser. PBEsol first relaxed 6 starts with no symmetry in a cell of 64 atoms: the dopant on its site, with its neighbours moved out or in, with a bond broken in either of two ways, and shaken. r²SCAN then relaxed the lowest few there, each with the symmetry that it nearly had, and the best once more with no symmetry and a bond stretched. The lowest, and up to three others that might be lower at this concentration, were then relaxed in this cell. A form with less symmetry is taken only if it's lower by about 0.03 eV. In r²SCAN, a dopant whose valence differs from the replaced atom's began with a moment, and unless one is given lost it, or was lower without it. A hybrid's own relaxation, which wasn't run, might trap a carrier that this leaves free.", "site": "B site, beside 4 As", "point_group": "-43m", "keeps_the_site's_symmetry": true, "dopant's_move_ang": 0.0, "bonds_ang": ["As 2.392", "As 2.392", "As 2.392", "As 2.392"], "the_replaced_atom's_bonds_ang": ["As 2.072", "As 2.072", "As 2.072", "As 2.072"], "atoms_near_the_dopant_ang": ["Cd 0.000 0.000 0.000", "As 1.381 -1.381 -1.381", "As -1.381 1.381 -1.381", "As -1.381 -1.381 1.381", "As 1.381 1.381 1.381", "B -0.012 -2.440 2.440", "B -0.012 2.440 -2.440", "B -2.440 -0.012 2.440", "B 2.440 2.440 0.012", "B 2.440 0.012 2.440", "B -2.440 2.440 -0.012", "B 0.012 2.440 2.440", "B 0.012 -2.440 -2.440", "B 2.440 -0.012 -2.440", "B 2.440 -2.440 -0.012", "B -2.440 0.012 -2.440", "B -2.440 -2.440 0.012", "As -1.164 1.164 3.590", "As -1.164 -1.164 -3.590", "As -1.164 -3.590 -1.164", "As -1.164 3.590 1.164", "As 1.164 -3.590 1.164", "As -3.590 -1.164 -1.164", "As 1.164 1.164 -3.590", "As 3.590 1.164 -1.164", "As 3.590 -1.164 1.164", "As 1.164 -1.164 3.590", "As -3.590 1.164 1.164", "As 1.164 3.590 -1.164"]}, "lattice_strain": {"method": "r²SCAN in VASP 6.6.1 (our patched build): the doped cell's stress, less the undoped cell's and corrected for the plane waves' cutoff and the forces left on its atoms, over the host's stiffness. This is the strain that would free the cell, to first order, averaged over the dopant's orientations. It includes the free carriers' own effect. The bands below are at the undoped lattice, and the gap's further change is the undoped host's under this strain, in r²SCAN.", "known_error": "Against measured lattices, for 17 dopants in Si, Ge, diamond, GaAs, GaSb and two oxides, the median error in the strain over the dopants' density was 0.25 Å³, or 9%, with every sign right, which passed our check. In those oxides, Nb's in SrTiO₃ was 1% too large, and Sn's in In₂O₃ 37% too small. It has no layered host.", "mean_linear_strain_percent": 1.677, "linear_strain_over_the_dopants'_density_ang3": 7.34, "gap's_further_change_eV": 0.053}, "bands": {"method": "Each method is a self-consistent run in VASP 6.6.1 (our patched build) on the structure above, with a Gaussian smearing of 0.08 eV and no spin–orbit coupling. Our own script unfolds its orbitals by projecting them on the host's Bloch states. A doped cell's band edge is where most of the weight of the host's edge state has gone, so the dopant's own states may lie in the gap beyond it. Where the dopant splits degenerate states, an edge or valley is the mean of those that fold onto one k-point of the cell. Changes are from the same cell with no dopant, and an edge's own shift is against the mean potential at the cores of the host's atoms beyond the dopant's neighbours. A share on an atom is that of the weight within all the atoms' spheres. Carriers count as free where over half of their orbital (or 35%, if that gives a whole number of them) lies on the host's few states nearest the edge, or nearly all on its nearest dozen, and the edge itself holds some. Two filled orbitals that share one such state evenly count as one. The plane waves reach 330 eV, with the PAW files As_GW, B_GW and Cd_GW. The undoped host's Fermi surface for that many carriers comes from fine k-meshes of its primitive cell, in the same method, at 0 K, and gives the rigid bands' values. The unfolded band's shift and slope at 4 pairs of k-points then give the values with the dopant, and those with the same carriers in a uniform background in its place. Those points lie away from the array's Bragg planes, on HSE06's surface for the nearest of 0.5, 1, 2 or 3 carriers in the cell. An ordered array also slows an orbital just by mixing in the host's states that it folds nearby, as a random alloy wouldn't. So the slope is divided by that which the same mixture of up to 14 of the nearest would have in the rigid bands. The Fermi level and the edges keep the array's repulsion between those states, except among nearly level ones, whose mean is taken. The optical mass is ne²/ε₀ωp², with ωp unscreened, so a measured plasma edge lies lower by about √ε∞. It has no enhancement by phonons. None of these functionals has the carriers' dynamical screening, which narrows a real doped crystal's gap, and only the hybrid has part of their exchange. The array folds host states near the valence edge onto each other, and the dopant's self-consistent potential mixes them. The scattering potential is the root-mean-square matrix element between those that first become nearly level, about 0.52 eV from the edge and 0.93 Å⁻¹ apart, times the cell's volume. Where a second band is nearly level at the same wavevector, the mean includes the element with it too, which may be zero by symmetry. In the Born approximation the rate of scattering between them goes as its square. It isn't a mobility, and says nothing of scattering between other states. It's left out where the dopant mixes them strongly with further levels. Levels are from the doped cell's valence edge, and their ranges are over the k-points that were run. The dopant's own are the states with over a quarter of their weight on it, within the energies that were looked at. For these levels, an edge that isn't well defined is taken as the undoped cell's, aligned by the potential at the cores, or, in a cell with no free carriers or partly filled band, as its lowest empty level, if that is higher.", "known_error": "The masses missed our check against measured plasma energies: for 10 pairs of host and dopant, HSE06's median error was 32%, and the meta-GGAs' 19 to 34%. In HSE06, Mo in In₂O₃ got no mass, and counts as a miss. P in Ge was within 1%, Sn in In₂O₃ about 10% too light, C in GaAs 45% too heavy, and Nb in SrTiO₃ 65% too light. Two labs' masses for Al in ZnO themselves differ by a factor of 1.8. The rise of the absorption edge, or of the Fermi level over the valence edge, missed our check: for 10 donors in oxides and GaN, HSE06's was always above the measured one, by a median of 0.24 eV, or 82%, and the meta-GGAs' by 0.23 to 0.29 eV. It had the right order in 39 of the 41 pairs of one lab's samples that differ by over 0.05 eV. The gap's narrowing by carriers missed our check: for Si in β-Ga₂O₃ and Zn in GaAs, HSE06 gave only about 12% of that inferred from measurements, and the meta-GGAs about 5%. Which of a dopant's carriers are bound, and its own levels, weren't checked against measurements, and one dopant in a cell can't be a mixture of charge states. Mo on 6.25% of In₂O₃'s In sites has no free electrons here in HSE06, though measured Mo-doped films have 2 to 5×10²⁰ cm⁻³. In our tests on F in ZnO and Al in Si, a cutoff of 620 eV with finer grids moved the meta-GGAs' change of gap, Fermi level and mass by at most 1%. For Al in 54 atoms of Si, a finer k-mesh moved HSE06's by 3%, 1% and under 1%. The array's shape matters. For 147 dopants in two shapes of cell, scaled to one concentration, r²SCAN's change of gap differed by a median of 0.012 eV (28% of it), and for one in ten by over 0.04 eV, or more than its own size. Between two shapes of cell, for 120 donors and acceptors in r²SCAN, the dopant's effect on the Fermi level differed by a median of 0.006 eV (2% of its depth), and for one in ten by over 0.04 eV (9%). Its effect on the mass differed by under 4% of the mass for nine in ten.", "HSE06, a screened hybrid": {"k_mesh": "3×3×3, through Γ", "spin": "It was run without spin.", "outcome": "The dopant mixes so strongly with the host's valence band that its holes are neither clearly free nor clearly bound, so they are given no number, Fermi level or mass.", "undoped_gap_eV": 1.82, "conduction_edge": {"shift_eV": 0.16, "weight_kept_percent": 90, "on_the_dopant_percent": 4.4}, "valence_edge": {"note": "It isn't well defined, since the dopant spreads its weight over levels that lie well apart.", "split_between": [{"shift_eV": -1.157, "weight_percent": 26}, {"shift_eV": 0.645, "weight_percent": 67}]}}, "r²SCAN, a meta-GGA": {"k_mesh": "6×6×6, shifted off Γ", "spin": "It was run without spin.", "outcome": "Each dopant gives 1 free hole to the host's valence band, or 2.3×10²¹ cm⁻³.", "undoped_gap_eV": 1.364, "gap_change_eV": -0.39, "conduction_edge": {"shift_eV": 0.159, "weight_kept_percent": 90, "on_the_dopant_percent": 4.3}, "valence_edge": {"shift_eV": 0.549, "weight_kept_percent": 68, "on_the_dopant_percent": 10.0, "split_between": [{"shift_eV": -1.148, "weight_percent": 25}, {"shift_eV": 0.549, "weight_percent": 68}]}, "free_holes": {"undoped_in_a_uniform_background": {"gap_change_eV": 0.038, "fermi_level_below_the_valence_edge_eV": 0.593, "optical_mass_in_electron_masses": 0.378, "unscreened_plasma_energy_eV": 2.89}, "undoped_with_rigid_bands": {"fermi_level_below_the_valence_edge_eV": 0.596, "optical_mass_in_electron_masses": 0.376, "unscreened_plasma_energy_eV": 2.89, "states_at_the_fermi_level_per_eV_cm3": 6.4e+21}, "rigid_bands'_change_with_spin_orbit_coupling": {"fermi_level's_depth_eV": 0.065, "optical_mass_percent": 6}}, "scattering_potential_for_holes_eV_ang3": 170.0, "notes": ["We couldn't follow the unfolded band at the sampled k-points, where the dopant mixes strongly with it or another band crosses it, so it's given no Fermi level or mass."]}, "TASK, a meta-GGA made for band gaps": {"k_mesh": "6×6×6, shifted off Γ", "spin": "It was run without spin.", "outcome": "Each dopant gives 1 free hole to the host's valence band, or 2.3×10²¹ cm⁻³.", "undoped_gap_eV": 1.574, "gap_change_eV": -0.395, "conduction_edge": {"shift_eV": 0.176, "weight_kept_percent": 90, "on_the_dopant_percent": 4.3}, "valence_edge": {"shift_eV": 0.572, "weight_kept_percent": 70, "on_the_dopant_percent": 9.9, "split_between": [{"shift_eV": -1.283, "weight_percent": 23}, {"shift_eV": 0.572, "weight_percent": 70}]}, "free_holes": {"undoped_in_a_uniform_background": {"gap_change_eV": 0.039, "fermi_level_below_the_valence_edge_eV": 0.667, "optical_mass_in_electron_masses": 0.34, "unscreened_plasma_energy_eV": 3.04}, "undoped_with_rigid_bands": {"fermi_level_below_the_valence_edge_eV": 0.669, "optical_mass_in_electron_masses": 0.339, "unscreened_plasma_energy_eV": 3.05, "states_at_the_fermi_level_per_eV_cm3": 5.8e+21}}, "scattering_potential_for_holes_eV_ang3": 180.0, "notes": ["We couldn't follow the unfolded band at the sampled k-points, where the dopant mixes strongly with it or another band crosses it, so it's given no Fermi level or mass."]}, "LAK, a meta-GGA made for gaps and bonding": {"k_mesh": "6×6×6, shifted off Γ", "spin": "It was run without spin.", "outcome": "The dopant mixes so strongly with the host's valence band that its holes are neither clearly free nor clearly bound, so they are given no number, Fermi level or mass.", "undoped_gap_eV": 1.714, "conduction_edge": {"shift_eV": 0.157, "weight_kept_percent": 90, "on_the_dopant_percent": 4.3}, "valence_edge": {"note": "It isn't well defined, since the dopant spreads its weight over levels that lie well apart.", "split_between": [{"shift_eV": -1.111, "weight_percent": 28}, {"shift_eV": 0.624, "weight_percent": 65}]}, "impurity_bands_in_the_gap": [{"mean_eV": 0.05, "range_eV": [-0.37, 0.62], "filled_percent": 59, "on_the_dopant_percent": 14, "on_its_neighbours_percent": 32, "can_hold_electrons": 2}], "energies_looked_at_eV": [-1.4, 4.8]}, "agreement": "The methods that give one agree on the number of free carriers. At the undoped lattice the gap narrows in r²SCAN and TASK."}, "run_times": ["PBEsol relaxation of a doped cell in VASP, 6 runs (64 atoms): 128 to 333 s each on 8 vCPUs (AMD EPYC, Intel Xeon).", "r²SCAN relaxation of a doped cell in VASP (64 atoms): 402 s on 16 vCPUs (Intel Xeon).", "r²SCAN relaxation of a doped cell in VASP (64 atoms): 885 s on 32 vCPUs (Intel Xeon).", "r²SCAN relaxation of a doped cell in VASP (32 atoms): 249 s on 8 vCPUs (AMD EPYC).", "r²SCAN bands of the doped cell in VASP (32 atoms): 309 s on 8 vCPUs (AMD EPYC).", "r²SCAN stress of the doped cell in VASP (32 atoms): 279 s on 8 vCPUs (AMD EPYC).", "r²SCAN stress of the undoped cell in VASP (32 atoms): 250 s on 8 vCPUs (AMD EPYC).", "r²SCAN bands of the undoped cell in VASP (32 atoms): 240 s on 8 vCPUs (AMD EPYC).", "r²SCAN bands of the undoped cell with carriers in a uniform background in VASP (32 atoms): 227 s on 8 vCPUs (AMD EPYC).", "TASK bands of the doped cell in VASP (32 atoms): 279 s on 8 vCPUs (AMD EPYC).", "TASK bands of the undoped cell in VASP (32 atoms): 150 s on 8 vCPUs (AMD EPYC).", "TASK bands of the undoped cell with carriers in a uniform background in VASP (32 atoms): 160 s on 8 vCPUs (AMD EPYC).", "LAK bands of the doped cell in VASP (32 atoms): 343 s on 8 vCPUs (AMD EPYC).", "LAK bands of the undoped cell in VASP (32 atoms): 317 s on 8 vCPUs (AMD EPYC).", "LAK bands of the undoped cell with carriers in a uniform background in VASP (32 atoms): 230 s on 8 vCPUs (AMD EPYC).", "HSE06 bands of the doped cell in VASP (32 atoms): 822 s on 32 vCPUs (AMD EPYC).", "HSE06 bands of the undoped cell in VASP (32 atoms): 444 s on 32 vCPUs (AMD EPYC).", "HSE06 bands of the undoped cell with carriers in a uniform background in VASP (32 atoms): 646 s on 32 vCPUs (Intel Xeon)."]}